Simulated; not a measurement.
{"formula": "Nb2MoTe2Se4", "space_group": "R3m", "property": "magnetic ground state among collinear orders", "method": {"name": "r²SCAN+rVV10", "program": "dft", "known_error": "On metals with no moment on V to Ni or in an f shell in our tests, it told rightly whether a magnet has a net moment or is an antiferromagnet in 4 of 7, gave moments to 7 of 18 that have no magnetic order, and made weak magnets' moments several times too large. Its competing phases and elements may have used any of our builds. Put on one zero, their energies agreed within 0.13 meV per atom in nine of ten, but about one magnetic run in fifty ended in another state."}, "notes": ["The moments are spins alone, and a site's is that within a sphere whose radius is about 0.4 of its atom's shortest bond.", "A label such as Nb2 counts that element's sites, in the structure's order.", "The values with spin–orbit coupling rest on a further run, with no atom moved and the spins started along c. All the others leave it out.", "r²SCAN+rVV10 can give a metal moments that are too large, or that the real one lacks, and can choose the wrong order."], "caution": "Some of these results are doubtful; see the notes after them.", "structure": {"cell": {"a": 3.495, "c": 59.99}, "sites": [["Nb", "3a", 0, 0, 0], ["Nb", "3a", 0, 0, 0.4414], ["Mo", "3a", 0, 0, 0.2202], ["Te", "3a", 0, 0, 0.8567], ["Te", "3a", 0, 0, 0.9171], ["Se", "3a", 0, 0, 0.0804], ["Se", "3a", 0, 0, 0.1357], ["Se", "3a", 0, 0, 0.3056], ["Se", "3a", 0, 0, 0.361]], "relaxed_in": "r²SCAN+rVV10", "starting_structure": "a calculated one from the Alexandria database"}, "values": {"magnetic_order": "ferromagnetic", "kind_of_order_is_decided_in_this_method": false, "net_moment_μB_per_formula_unit": 1.69, "magnetisation_T": 0.093, "site_moments_μB": {"Nb2": 0.53, "Nb1": 0.53}, "spin_polarisation_at_fermi_level_percent": -54, "with_spin_orbit": {"sizes_of_spin_moments_μB": {"Nb": 0.53}, "net_spin_moment_μB_per_formula_unit": 1.7}, "without_it_on_the_same_k_points": {"sizes_of_spin_moments_μB": {"Nb": 0.54}, "net_spin_moment_μB_per_formula_unit": 1.73}, "list_of_orders_from_another_structure_or_filling": [{"order": "parallel spins", "energy_meV_per_magnetic_atom": 0}, {"order": "spins opposed in none of the Nb2–Nb2 pairs at 3.49 Å, none of the Nb1–Nb1 pairs at 3.49 Å, none of the Nb1–Nb2 pairs at 6.85 Å and all at 13.75 Å", "energy_meV_per_magnetic_atom": 0.1}, {"order": "spins opposed in none of the Nb2–Nb2 pairs at 3.49 Å, none of the Nb1–Nb1 pairs at 3.49 Å, all of the Nb1–Nb2 pairs at 6.85 Å and all at 13.75 Å", "energy_meV_per_magnetic_atom": 2.6}]}, "ground_state": {"method": "r²SCAN+rVV10", "program": "dft", "energy_above_hull_meV_per_atom": 7}, "notes_on_the_results": {"notes": ["By their coarse meshes of k-points, the list's energies can be several meV off.", "The runs in the list of orders had another structure, spin state or filling of the orbitals than the ground state, so their energies don't measure the coupling of its spins.", "The polarisation is averaged over about 0.1 eV, and is negative since it favours the minority spin.", "The crystal's relaxation began in space group P3m1 with 9 atoms in the primitive cell, and didn't keep that symmetry.", "The magnetic order is undecided, since the lowest states are too close to rank with confidence. One of them has opposed spins and no net moment, and the values are for another.", "This is the lowest state found from 23 collinear starts. The list's distances and energies, per Nb, are from rougher runs with fewer k-points, on one structure from earlier in the search, far from the final one. With the two compared states relaxed and with the full k-points, the best other state (spins opposed in 1/3 of the Nb2–Nb2 pairs at 3.49 Å, 1/3 of Nb1–Nb1 at 3.49 Å, 1/6 of Nb1–Nb2 at 6.85 Å and 1/3 at 13.75 Å) lies 2.7 meV per Nb higher. The list leaves out further states, from +2.7 up.", "Parallel spins gain 50 meV per Nb by a distortion that changes the crystal's symmetry, to which an opposed order led, and the comparison allows for that."]}}